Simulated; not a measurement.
{"property": "charge levels of a point defect", "host": "monoclinic HfO₂", "formula": "HfO2", "space_group": "P2_1/c", "defect": "In on a site of Hf", "symbol": "In_Hf", "method": "The defects' values and the gaps are calculated by DFT, and not measured. The main ones are the hybrid HSE06's, with PBE0's and r²SCAN's beside them where those were obtained. The program is the DFT code, a plane-wave PAW code, at 420 eV, with one mean-value k-point in each supercell. In every functional the cell is held at r²SCAN's lattice, and the host's sites and the distances between them are r²SCAN's. At each charge r²SCAN relaxed many starts in the small cell (sites, bonds made or broken, spins and random moves), and the best of those in the main cell. HSE06 then relaxed the best few at the charges that might be stable, with further starts where a carrier might settle on one atom. PBE0, whose gap is wider, relaxed HSE06's lowest states again. Charged cells have Kumagai and Oba's correction (Phys. Rev. B 89, 195205), by our own code, with the static permittivity. Band edges are the perfect crystal's in the same functional, a hybrid's from a coarse mesh plus r²SCAN's change to a fine one, and they aren't shifted to the measured gap. As a check of the size, r²SCAN's lowest structures were relaxed again in the large cell. There is no spin–orbit coupling, dispersion term or vibrational energy. Each run's spin is collinear and fixed. Open shells with no net spin were tried only on dangling bonds in a covalent crystal, or where some moments had turned over by themselves. Holes on separate anions were mostly tried only with parallel spins, so their net spin is undecided.", "known_error": "Against 60 measured levels of pairs, most of them in Si and none a deep one in an oxide, this method's HSE06 missed by 0.09 eV on average and by at most 0.42, so close levels or spins may be in the wrong order, and 14 of the 60 came out metastable or at or beyond a band's edge. Against 18 measured binding energies HSE06 missed by 0.21 eV on average and by at most 0.74, nearly always binding too strongly. Other functionals' values weren't checked against measurements. Levels in wide-gap oxides and nitrides are probably less sure, since they move with the share of exact exchange. The large cell moved about 95% of r²SCAN's levels and bindings by 0.09 eV or less, though it tends to move a layered host's further. Searching 61 defects again, with three times the random moves, found a lower state in HSE06 for 5 of them, by 0.2 to 0.5 eV, and at 7 of 183 stable charges.", "definitions": "Each charge has the lowest sites, shape and spin that were found for it, so a level may join states on unlike sites. Levels are thermodynamic. Stable charges, structures and unlabelled values are HSE06's. A level at or just beyond an edge is of a localised state, and may lie inside the real gap, above all where HSE06's is too narrow. Another functional's values are for the same charges, from its own valence band, and may lie outside its own gap. They're left out where no such state was obtained in it, or its lowest isn't counted. A state isn't counted if a carrier has over 30% of its weight spread on the far half of the atoms, so shallow, hydrogen-like levels are missing, and such a donor or acceptor shows as charged across the gap. Nor is one in which the host breaks down at an extreme charge, by joining its anions with more holes than the parts bring or by further atoms leaving their sites, though most that have a milder charge's shape do count, as do most pairs with v_O at +2. Such states weren't searched in full. A state's energy is its cell's less the perfect cell's, with its electrons exchanged at the valence band's top and no reservoir for its atoms. Its nearest atoms are in Å from its middle. An atom's moment is the spin in its share of the cell, which can be a neighbour's dangling bond's. A small v is a vacancy.", "notes_with_values_in_HSE06_unless_they_name_another_method": ["Some of these results are doubtful; see the notes after them."], "band_gap_eV": {"HSE06": 5.69, "PBE0": 6.45, "r2SCAN": 4.59}, "stable_charges_in_HSE06": [1, 0, -1], "charge_transition_levels": [{"transition": "(+1/0)", "above_valence_band_eV": {"HSE06": 0.35, "PBE0": 0.73}, "below_conduction_band_in_HSE06_eV": 5.34}, {"transition": "(0/-1)", "above_valence_band_eV": {"HSE06": 0.57, "PBE0": 0.95, "r2SCAN": 0.09, "r2SCAN_in_the_large_cell": 0.07}, "below_conduction_band_in_HSE06_eV": 5.11}], "states": [{"method": "HSE06", "charge": 1, "stable_for_fermi_levels_eV": [0.0, 0.35], "net_spin_μB": 2, "structure": "One In lies on a 7-fold site of Hf, with 7 O at 2.07 to 2.49 Å. Its largest moments, in μB, are 0.83 on O, 0.61 on O and 0.33 on O.", "energy_eV": {"HSE06": 10128.326}, "of_which_Kumagai_Oba_correction_eV": -0.024, "nearest_atoms": ["In 0.00 0.00 0.00", "O -1.87 0.84 -0.32", "O 0.63 1.38 1.46", "O 1.43 -1.28 -1.01", "O 1.04 1.47 -1.23", "O -1.27 -1.70 0.60", "O 1.03 -1.21 1.69", "O -0.85 -0.80 -2.20", "O -0.48 -1.53 -4.37"], "next_state_found": {"method": "HSE06", "higher_by_eV": {"HSE06": 0.08}, "net_spin_μB": 2, "structure": "One In lies on a 7-fold site of Hf, with 7 O at 2.09 to 2.52 Å. Its largest moments, in μB, are 0.81 on O, 0.60 on O and 0.34 on O."}}, {"method": "HSE06", "charge": 0, "stable_for_fermi_levels_eV": [0.35, 0.57], "net_spin_μB": 1, "structure": "One In lies on a 7-fold site of Hf, with 7 O at 2.08 to 2.48 Å. Its largest moments, in μB, are 0.64 on O and 0.29 on O.", "energy_eV": {"HSE06": 10128.675}, "of_which_Kumagai_Oba_correction_eV": 0, "nearest_atoms": ["In 0.00 0.00 0.00", "O 1.78 -0.99 0.42", "O 1.16 1.63 -0.64", "O -0.69 -1.43 -1.42", "O -1.51 1.22 1.06", "O -1.11 -1.51 1.26", "O -1.19 1.16 -1.65", "O 0.78 0.74 2.24", "O 0.40 1.48 4.42"], "next_state_found": {"method": "HSE06", "higher_by_eV": {"HSE06": 0.05}, "net_spin_μB": 1, "structure": "One In lies on a 7-fold site of Hf, with 7 O at 2.10 to 2.35 Å. Its largest moments, in μB, are 0.82 on O."}}, {"method": "HSE06", "charge": -1, "stable_for_fermi_levels_eV": [0.57, 5.69], "net_spin_μB": 0, "structure": "One In lies on a 7-fold site of Hf, with 7 O at 2.10 to 2.39 Å.", "energy_eV": {"HSE06": 10129.246}, "of_which_Kumagai_Oba_correction_eV": 0.196, "nearest_atoms": ["In 0.00 0.00 0.00", "O 1.78 -1.07 0.30", "O 1.15 1.60 -0.76", "O -0.71 -1.45 -1.46", "O 0.75 0.71 1.96", "O -1.63 1.18 1.00", "O -1.15 -1.56 1.21", "O -1.21 1.14 -1.71"]}, {"method": "HSE06", "charge": -2, "stable_for_fermi_levels_eV": null, "net_spin_μB": 1, "structure": "One In lies on a 7-fold site of Hf, with 7 O at 2.13 to 2.52 Å. Its largest moments, in μB, are 0.39 on In.", "energy_eV": {"HSE06": 10135.276}, "of_which_Kumagai_Oba_correction_eV": 0.562}, {"method": "HSE06", "charge": -3, "stable_for_fermi_levels_eV": null, "net_spin_μB": 0, "structure": "One In lies on a 7-fold site of Hf, with 6 O at 2.17 to 2.63 Å.", "energy_eV": {"HSE06": 10141.057}, "of_which_Kumagai_Oba_correction_eV": 1.098}], "search": {"charges_tried": [-5, -4, -3, -2, -1, 0, 1, 2], "r2SCAN_relaxations_in_the_small_cell": 493, "r2SCAN_relaxations_in_the_main_cell": 30, "HSE06_relaxations": 28}, "host_crystal": {"lattice": "relaxed in r²SCAN", "primitive_cell_Å": ["5.1140 0.0000 -0.0063", "0.0000 5.1815 0.0000", "-0.8642 0.0000 5.2243"], "atoms_Å": ["Hf 0.8923 0.2168 1.5230", "Hf 3.3574 4.9648 3.6950", "Hf 3.7896 2.8075 1.0828", "Hf 0.4602 2.3740 4.1351", "O -0.1845 3.8465 2.7241", "O 4.4343 1.3350 2.4938", "O 4.0022 1.2557 5.1060", "O 0.2476 3.9258 0.1120", "O 1.6318 0.8613 3.4243", "O 2.6180 4.3202 1.7937", "O 2.1859 3.4521 4.4058", "O 2.0639 1.7294 0.8121"], "static_permittivity_in_r2SCAN_xx_yy_zz": [19.8, 18.3, 15.0], "supercells": {"small": {"atoms": 96, "nearest_image_Å": 10.6}, "main": {"atoms": 144, "nearest_image_Å": 12.4, "matrix": [[-1, 2, -1], [1, 2, 1], [2, -1, -1]], "k_point": [0.23, -0.23, -0.208]}, "large": {"atoms": 288, "nearest_image_Å": 15.9}}}, "notes_on_the_results": {"notes_with_values_in_HSE06_unless_they_name_another_method": ["In_Hf(+1) has a state in which atoms of the host have joined or left their sites to take the further holes, which isn't counted. It would lie under the less positive charges for a Fermi level below 0.79 eV. The state that is given lies 0.66 eV above it.", "In_Hf(+2) has a state in which atoms of the host have joined or left their sites to take the further holes, which isn't counted. It would lie under the less positive charges for a Fermi level below 0.59 eV.", "In HSE06 the host traps a hole by itself, 0.10 eV from the band's edge, so a further one that a defect holds no more than 0.05 eV deeper isn't counted."]}, "run_times": ["search of many r²SCAN relaxations, four at a time, in the small cell, 8 runs (96 atoms): 1,499 to 4,921 s each on 16 vCPUs (AMD EPYC).", "r²SCAN relaxation, in the main cell, 31 runs: 79 to 497 s each on 8 vCPUs (AMD EPYC).", "HSE06 band edges, in the primitive cell (12 atoms): 17 s on 32 vCPUs (AMD EPYC).", "r²SCAN band edges, in the primitive cell, 2 runs (12 atoms): 8 to 42 s each on 32 vCPUs (AMD EPYC).", "HSE06 relaxation, in the main cell, 29 runs: 7 to 46 s each on one H100.", "r²SCAN relaxation, in the large cell: 94 s on 32 vCPUs (AMD EPYC).", "r²SCAN relaxation, in the large cell, 4 runs: 6 to 13 s each on one H100.", "PBE0 relaxation, in the main cell, 7 runs: 6 to 22 s each on one H100.", "PBE0 band edges, in the primitive cell (12 atoms): 15 s on 32 vCPUs (AMD EPYC)."]}